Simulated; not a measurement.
{"formula": "Pd3Bi", "space_group": "I4/mmm", "property": "orbital make-up of the electronic states", "method": {"name": "r²SCAN, with Löwdin's projections of the states", "program": "our DFT code", "known_error": "In our tests on 61 crystals, our DFT code and VASP agreed within 0.05 eV on a centre and 1 point on a share nine times in ten, but another choice of orbitals often changes a share by 10 to 60% of itself, and typically moves a centre by 0.1 eV, or by 0.3 for an early metal's d and 0.7 for a metal's p."}, "notes": ["Our DFT code projects the states on free atoms' orbitals, made orthogonal by Löwdin's method, and our own script averages over energy, so counts and shares are approximate.", "A shell's centre is the mean energy of the middle 80% of its filled states, over all its element's atoms, and its marks are the means around their 10% and 90% points. Its count includes its share of the bonds, so a formally empty shell has one too.", "Energies are from the Fermi level, and states are counted down to −12 eV, or −17 for Bi 6s and Bi 6p. A shell may have gaps between its marks, so its centre is a mean and needn't be a level. Weight in a distant band can pull a mark far out, and the centre too.", "Densities of states are of both spins, and are converged to about 5%, except beside narrow peaks and in dips. Those at the Fermi level are averaged over about 0.1 eV, so beside a steep edge they take in its tail.", "The rest of the states lies in shells that aren't named, such as most elements' outer s, or in no orbital, as between the atoms. Most metals' empty p shells aren't projected on, so their neighbours' counts and shares take in part of that weight.", "These states are calculated without spin–orbit coupling, which would split Bi 6p."], "caution": "The crystal's structure or ground state is in some doubt; see the notes after the results.", "structure": {"cell": {"a": 4.115, "c": 8.173}, "sites": [["Pd", "2a", 0, 0, 0], ["Pd", "4d", 0, 0.5, 0.25], ["Bi", "2b", 0, 0, 0.5]], "relaxed_in": "r²SCAN", "starting_structure": "a calculated one from the Alexandria database"}, "values": {"filled_shells": {"Pd 4d": {"electrons_per_atom": 9.4, "centre_eV": -2.68, "lower_mark_eV": -4.5, "upper_mark_eV": -1.0}, "Bi 6s": {"electrons_per_atom": 1.7, "centre_eV": -11.23, "lower_mark_eV": -12.4, "upper_mark_eV": -2.5}, "Bi 6p": {"electrons_per_atom": 3.0, "centre_eV": -4.34, "lower_mark_eV": -6.0, "upper_mark_eV": -1.0}}, "states_at_the_fermi_level_per_eV_per_atom": 0.36, "mean_states_per_eV_per_atom_in_ranges_from_the_fermi_level": {"−1.5 to 0 eV": 0.98, "−0.3 to 0 eV": 0.37, "0 to 0.3 eV": 0.52, "0 to 1.5 eV": 0.38}, "shares_at_the_fermi_level_percent": {"Pd 4d": 55, "Bi 6p": 27, "Bi 6s": 3, "the rest": 15}, "states_at_the_fermi_level_per_eV_per_atom_of_its_element": {"Pd 4d": 0.26, "Bi 6s": 0.044, "Bi 6p": 0.38}}, "ground_state": {"method": "r²SCAN", "program": "our DFT code", "energy_above_hull_meV_per_atom": 10, "magnetic_order": "none"}, "notes_on_the_results": {"notes": ["Within 1.5 eV of the Fermi level the density of states, per eV and atom and averaged over about 0.1 eV, is highest (2.04) at −0.95 eV. It stays above half of that from −1.18 to −0.68 eV. Within 1.5 eV of the Fermi level it is lowest (0.24) at +1.35 eV.", "The remaining notes are on the crystal's structure and ground state.", "The crystal lies 10 meV per atom above another structure of this formula, one from the Materials Project in space group Pmma."]}, "run_times": {"this_property": ["Our DFT code, r²SCAN single point with density of states (4 atoms, 10×10×10 k-mesh, 18×18×18 k-mesh for the density of states): 35 s on 4 vCPUs (Intel Xeon)."]}}